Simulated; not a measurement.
{"formula": "Ni2RuPt", "space_group": "P4/mmm", "property": "orbital make-up of the electronic states", "method": {"name": "r²SCAN, with Löwdin's projections of the states", "program": "our DFT code", "known_error": "In our tests on 61 crystals, our DFT code and VASP agreed within 0.05 eV on a centre and 1 point on a share nine times in ten, but another choice of orbitals often changes a share by 10 to 60% of itself, and typically moves a centre by 0.1 eV, or by 0.3 for an early metal's d and 0.7 for a metal's p."}, "notes": ["Our DFT code projects the states on free atoms' orbitals, made orthogonal by Löwdin's method, and our own script averages over energy, so counts and shares are approximate.", "A shell's centre is the mean energy of the middle 80% of its filled states, over all its element's atoms, and its marks are the means around their 10% and 90% points. Its count includes its share of the bonds, so a formally empty shell has one too.", "Energies are from the Fermi level, and states are counted down to −12 eV. A shell may have gaps between its marks, so its centre is a mean and needn't be a level. Weight in a distant band can pull a mark far out, and the centre too.", "Densities of states are of both spins, and are converged to about 5%, except beside narrow peaks and in dips. Those at the Fermi level are averaged over about 0.1 eV, so beside a steep edge they take in its tail.", "The rest of the states lies in shells that aren't named, such as most elements' outer s, or in no orbital, as between the atoms. Most metals' empty p shells aren't projected on, so their neighbours' counts and shares take in part of that weight.", "These states are calculated without spin–orbit coupling, which would split Pt 5d."], "structure": {"cell": {"a": 2.644, "c": 7.138}, "sites": [["Ni", "2g", 0, 0, 0.2407], ["Ru", "1c", 0.5, 0.5, 0], ["Pt", "1d", 0.5, 0.5, 0.5]], "relaxed_in": "r²SCAN", "starting_structure": "a calculated one from the Alexandria database"}, "values": {"filled_shells": {"Ni 3d": {"electrons_per_atom": 8.8, "centre_eV": -1.99, "lower_mark_eV": -4.2, "upper_mark_eV": -0.6}, "Ru 4d": {"electrons_per_atom": 7.2, "centre_eV": -3.29, "lower_mark_eV": -5.4, "upper_mark_eV": -0.7}, "Pt 5d": {"electrons_per_atom": 9.0, "centre_eV": -3.74, "lower_mark_eV": -6.2, "upper_mark_eV": -0.8}}, "states_at_the_fermi_level_per_eV_per_atom": 0.77, "mean_states_per_eV_per_atom_in_ranges_from_the_fermi_level": {"−1.5 to 0 eV": 1.64, "−0.3 to 0 eV": 0.95, "0 to 0.3 eV": 1.02, "0 to 1.5 eV": 0.86}, "shares_at_the_fermi_level_percent": {"Ni 3d": 46, "Ru 4d": 34, "Pt 5d": 13, "the rest": 7}, "states_at_the_fermi_level_per_eV_per_atom_of_its_element": {"Ni 3d": 0.71, "Ru 4d": 1.04, "Pt 5d": 0.41}}, "ground_state": {"method": "r²SCAN", "program": "our DFT code", "energy_above_hull_meV_per_atom": 105, "magnetic_order": "none"}, "notes_on_the_results": {"notes": ["Within 1.5 eV of the Fermi level the density of states, per eV and atom and averaged over about 0.1 eV, is highest (2.11) at −0.55 eV. Within 1.5 eV of the Fermi level it is lowest (0.27) at the upper end of that range."]}, "run_times": {"this_property": ["Our DFT code, r²SCAN single point with density of states (4 atoms, 845 k-points, 5,625-point k-mesh for the density of states): 37 s on 4 vCPUs (Intel Xeon)."]}}